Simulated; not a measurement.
{"formula": "CaNi2RhGa4", "space_group": "R-3m", "property": "plasma frequency and Fermi velocity", "method": {"name": "r²SCAN", "program": "The DFT code and BoltzTraP2 26.3.1", "known_error": "In our tests on 28 metals, its plasma frequencies missed the measured ones by 13% in the median and were mostly too high, most of all in the magnets Fe and FeSn, at 1.7 and 2.6 times the measured."}, "notes": ["BoltzTraP2 interpolated the bands from 198 irreducible k-points. The sums over the Fermi surface are at 300 K, without spin–orbit coupling. The plasma frequency is Drude's, unscreened. All electrons are taken to have one mean free path λ, which isn't calculated. Correlations that make electrons heavier are left out."], "values": {"plasma_frequency_eV": 4.4, "rms_fermi_velocity_1e5_m_per_s": 5.41, "resistivity_times_mean_free_path_1e-16_ohm_m2": 14.7, "lowest_plasma_frequency_eV": 2.28, "highest_plasma_frequency_eV": 5.14, "resistivity_times_mean_free_path_along_best_axis_1e-16_ohm_m2": 11.2, "resistivity_times_mean_free_path_along_worst_axis_1e-16_ohm_m2": 38.5}, "structure": {"cell": {"a": 4.056, "c": 27.459}, "sites": [["Ca", "3a", 0, 0, 0], ["Ni", "6c", 0, 0, 0.2265], ["Rh", "3b", 0, 0, 0.5], ["Ga", "6c", 0, 0, 0.1299], ["Ga", "6c", 0, 0, 0.4058]], "relaxed_in": "r²SCAN", "starting_structure": "a calculated one from the Alexandria database"}, "ground_state": {"method": "r²SCAN", "program": "dft", "energy_above_hull_meV_per_atom": 80, "magnetic_order": "none"}, "notes_on_the_results": {"notes": ["The plasma frequency is 5.14 eV in the ab plane and 2.28 along c, with a root mean square of 4.40. On their own k-mesh, these sums have 0.41 states per eV and atom at the Fermi level.", "The resistivity times λ is 11.2 × 10⁻¹⁶ Ω m² in the ab plane and 38.5 along c, with a harmonic mean of 14.7."]}, "run_times": {"this_property": ["r²SCAN single point with band energies (8 atoms, 432 k-points, bands at 80 k-points): 17 s on 4 vCPUs (AMD EPYC).", "r²SCAN single point with band energies, 2 runs (8 atoms, 432 k-points): 10 s (bands at 320 k-points) and 11 s (bands at 198 k-points) on 16 vCPUs (AMD EPYC).", "BoltzTraP2, band interpolation and Boltzmann transport, 2 runs (8 atoms, 5 bands): 5 s (198 irreducible k-points) and 6 s (80 irreducible k-points) on 4 vCPUs (AMD EPYC).", "Together these used 7.5 vCPU-minutes."]}}